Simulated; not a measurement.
{"formula": "Li3LaAs2", "space_group": "P-3m1", "property": "Bader charges", "method": {"name": "r²SCAN, with Bader's analysis of the density", "program": "our DFT code", "known_error": "In our tests on over 100 crystals, our DFT code's and VASP's mean charges of an element differed by 0.01 e in the median, and by about 0.3 e at most, in perchlorates, where our DFT code's match a calculation with all the electrons."}, "notes": ["A Bader charge is not an oxidation state: in a salt it's usually smaller, and in an alloy it also counts how the atoms share the space.", "Our own script averages the atoms' charges, and gives any maximum of the density on a bond between two like atoms of a non-metal or metalloid to those atoms."], "structure": {"cell": {"a": 4.348, "c": 7.061}, "sites": [["Li", "1a", 0, 0, 0], ["Li", "2d", "1/3", "2/3", 0.1385], ["La", "1b", 0, 0, 0.5], ["As", "2d", "1/3", "2/3", 0.7608]], "relaxed_in": "r²SCAN", "starting_structure": "a calculated one from the Materials Project"}, "values": {"mean_charges_e": {"Li": 0.86, "La": 1.66, "As": -2.12}, "mean_basin_volumes_Å3": {"Li": 3.7, "La": 23.0, "As": 40.8}}, "ground_state": {"method": "r²SCAN", "program": "our DFT code", "energy_above_hull_meV_per_atom": 0, "magnetic_order": "none"}, "notes_on_the_results": {"notes": ["The remaining notes are on the crystal's structure and ground state.", "At its size, the gap in r²SCAN is typically 20 to 40% too narrow, by our tests, and can be under half the real one."]}, "run_times": {"this_property": ["Our DFT code, r²SCAN single point with Bader charges (6 atoms, 450 k-points): 7 s on 4 vCPUs (AMD EPYC)."]}}